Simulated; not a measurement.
{"formula": "Ra2SrF6", "space_group": "Immm", "property": "electric field gradients and quadrupole couplings", "method": {"name": "r²SCAN", "program": "dft", "known_error": "In our tests on 74 crystals, 83 quadrupole couplings of various elements lay typically 10% from the measured ones, and within 25% four times in five, though small ones can be far off."}, "notes": ["The gradients are for atoms at rest. Vzz is the tensor's principal value of largest size. A coupling is the size of eQVzz/h, for the isotope's tabulated quadrupole moment Q (Stone, IAEA, INDC(NDS)-0833, 2021). A site's number counts its element's sites in the structure's order.", "We haven't compared a gradient at Ra with measurement, so the known error doesn't cover it.", "The values leave out spin–orbit coupling.", "The remaining notes are on the crystal's structure and ground state.", "Nearly all the compounds of Ra from which the hull is built are copies of like elements' compounds, so a missing competing phase is likelier than usual.", "The gap of a halide in r²SCAN is typically 25 to 35% too narrow, by our tests.", "With spin–orbit coupling a gap in r²SCAN is usually too narrow, so it needn't be nearer the real one than the gap without."], "caution": "Some of these results are doubtful; see the notes after them.", "values": {"sites": {"Ra": {"Vzz_1e21_V_per_m2": -6.08, "asymmetry": 0.0}, "Sr": {"Vzz_1e21_V_per_m2": -1.73, "asymmetry": 0.37, "Vzz_axis": "along c", "isotope": "87Sr", "quadrupole_coupling_size_MHz": 12.8, "highest_NQR_line_MHz": 2.1}, "F1": {"Vzz_1e21_V_per_m2": 0.89, "asymmetry": 0.81}, "F2": {"Vzz_1e21_V_per_m2": 0.6, "asymmetry": 0.53}}}, "structure": {"cell": {"a": 4.375, "b": 6.227, "c": 13.073}, "sites": [["Ra", "4i", 0, 0, 0.3361], ["Sr", "2a", 0, 0, 0], ["F", "4h", 0, 0.2732, 0.5], ["F", "8l", 0, 0.2375, 0.1569]], "relaxed_in": "r²SCAN", "starting_structure": "a guess, made by putting other elements into another crystal's structure, with its cell estimated from like compounds, by learned potentials and a fit to DFT's volumes"}, "ground_state": {"method": "r²SCAN", "program": "dft", "energy_above_hull_meV_per_atom": 23, "magnetic_order": "none"}, "notes_on_the_results": {"notes": ["Where the asymmetry is near 1, Vzz's sign and axis say little."]}, "run_times": {"this_property": ["r²SCAN single point with electric field gradients (9 atoms, 192 k-points): 18 s on 4 vCPUs (Intel Xeon)."]}}